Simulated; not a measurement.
{"formula": "FeWO4", "space_group": "P2/c", "property": "each d shell's own U and V, and the gap and moments with them", "method": {"name": "linear response for U and V in r²SCAN, starting from the crystal as relaxed in r²SCAN+U (U = 2.5 eV on Fe and 3 eV on W)", "program": "dft", "settings": {"element": "Fe"}, "run_in": "r²SCAN+U+V", "as_run": ["The DFT code calculated U and V by linear response in r²SCAN, from small finite shifts of the levels, in the ground state's magnetic order and with no atom moved, and repeated that until they were self-consistent."], "by_quantity": ["band gap, spin moment of Fe: r²SCAN with its own U and V"], "in_general": "U, the repulsion within a d shell, and V, that with the ligands' p shells, come from their occupations' response to shifted levels, self-consistently in r²SCAN, on the ground state's structure and magnetic order. A U belongs to its functional and orbitals, here the 2+ ions'. Gaps missed measured ones by 0.4 eV on average in chlorides, bromides and chalcogenides, and 1 in oxides. MnF₂'s is over 3 eV too narrow. The DFT code calculates the states, their responses and each U and V. Our own scripts take means, gaps and orbitals' shares from its outputs, and the middle of any V that it gives only as a range.", "caveats": ["U and V are calculated, but the orbitals on which they act were chosen here partly for giving gaps nearer to some measured ones, perhaps including this crystal's."]}, "notes": ["The DFT code calculated U and V by linear response in r²SCAN, from small finite shifts of the levels, in the ground state's magnetic order and with no atom moved, and repeated that until they were self-consistent."], "structure": {"cell": {"a": 4.763, "b": 5.686, "c": 4.995, "beta": 90.16}, "sites": [["Fe", "2e", 0, 0.1719, 0.25], ["W", "2f", 0.5, 0.68, 0.25], ["O", "4g", 0.2456, 0.1247, 0.6069], ["O", "4g", 0.2888, 0.3911, 0.0652]], "relaxed_in": "r²SCAN+U (U = 2.5 eV on Fe and 3 eV on W)", "starting_structure": "a measured one from the Crystallography Open Database"}, "values": {"mean_U_by_linear_response_in_r²SCAN_in_eV": 7.37, "mean_V_to_the_ligands_by_linear_response_in_r²SCAN_in_eV": 1.13, "band_gap_by_r²SCAN+U+V_in_eV": 3.99, "band_gap_by_r²SCAN+U_with_its_own_U_and_no_V_in_eV": 3.68, "largest_moment_of_an_atom_by_r²SCAN+U+V_in_μB": 3.5}, "notes_on_the_results": {"notes": ["U: Fe 7.37 and W 3.60 eV. V: Fe–O 1.23 eV at 2.08 Å and 1.10 eV at 2.17 Å, with 1.06 eV at lengths between; W–O 0.92 eV at 1.79 Å and 0.70 eV at 2.13 Å, with 0.84 eV at lengths between.", "Raising the d levels of one Fe atom drives electrons out of its shell at 0.0345 per eV with the potential held, and at 0.0280 once the other electrons have responded. U is roughly the difference of those two rates' reciprocals.", "Occupations of the natural d orbitals, out of 1: Fe, 6.13 electrons, majority 0.99 × 5 and minority 0.99, 0.06 × 2, 0.02 × 2; W, 3.43 electrons, 0.38 × 2, 0.32 × 2, 0.30 of each spin.", "Band gap: U and V give 3.99 eV, the same U alone gives 3.68 eV, and plain r²SCAN gives none.", "Moments within atomic spheres, with U and V, with the same U alone and with neither, in turn: Fe 3.50, 3.52 and 3.47 μB.", "Within 0.3 eV of the k-mesh's band edges, the valence band is 68% O p and 30% Fe d, and the conduction band 74% W d and 19% O p. Here d is counted on the 2+ ions' orbitals. So large a U sinks the filled d levels too far: the top came out mostly O p even in oxides whose real top is a 3d shell's, such as LiCoO₂, so this can't show whether the real top is d or p."]}, "run_times": {"this_calculation": ["r²SCAN+U+V self-consistent Hubbard parameters by finite-difference linear response in the cell and a supercell, with ground states and bands (192 atoms, 2 k-points, spin-polarised): 2.9 h on 60 vCPUs (AMD EPYC)."]}}